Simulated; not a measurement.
{"formula": "AcCuZnP2", "space_group": "P3m1", "property": "orbital make-up of the electronic states", "method": {"name": "r²SCAN, with Löwdin's projections of the states", "program": "our DFT code", "known_error": "In our tests on 61 crystals, our DFT code and VASP agreed within 0.05 eV on a centre and 1 point on a share nine times in ten, but another choice of orbitals often changes a share by 10 to 60% of itself, and typically moves a centre by 0.1 eV, or by 0.3 for an early metal's d and 0.7 for a metal's p."}, "notes": ["Our DFT code projects the states on free atoms' orbitals, made orthogonal by Löwdin's method, and our own script averages over energy, so counts and shares are approximate.", "A shell's centre is the mean energy of the middle 80% of its filled states, over all its element's atoms, and its marks are the means around their 10% and 90% points. Its count includes its share of the bonds, so a formally empty shell has one too.", "In our tests against measurement (in arXiv:1505.05245 and arXiv:2007.11150), r²SCAN put the d states of Zn and Cd 1.6 to 3.2 eV too high.", "The shares of the highest filled and the lowest empty state are means over any states that are degenerate with them. Those within 0.3 eV can differ, since a flatter band nearby can outweigh that state.", "The rest of the states lies in shells that aren't named, such as most elements' outer s, or in no orbital, as between the atoms. Most metals' empty p shells aren't projected on, so their neighbours' counts and shares take in part of that weight.", "The d shell of Ac is wide enough to take in part of the neighbours' states, so its weight in the filled states can be too high.", "The f shell of Ac is empty in the free atom, so its count is mixed in from other states, and its weight in the filled states depends much on the projection.", "r²SCAN puts the empty f levels of Ac too low, so their share of the lowest empty states can be too high.", "The values leave out spin–orbit coupling."], "caution": "The crystal's structure or ground state is in some doubt; see the notes after the results.", "structure": {"cell": {"a": 4.126, "c": 6.971}, "sites": [["Ac", "1a", 0, 0, 0], ["Cu", "1b", "1/3", "2/3", 0.3511], ["Zn", "1c", "2/3", "1/3", 0.6054], ["P", "1b", "1/3", "2/3", 0.708], ["P", "1c", "2/3", "1/3", 0.2634]], "relaxed_in": "r²SCAN", "starting_structure": "a guess, made by putting other elements into another crystal's structure, and relaxing or resizing it with learned potentials"}, "values": {"filled_shells": {"Ac 6d": {"electrons_per_atom": 2.2, "centre_eV": null, "lower_mark_eV": null, "upper_mark_eV": -1.1}, "Ac 5f": {"electrons_per_atom": 0.5, "centre_eV": -3.52, "lower_mark_eV": -10.1, "upper_mark_eV": -0.8}, "Cu 3d": {"electrons_per_atom": 9.7, "centre_eV": -2.77, "lower_mark_eV": -3.8, "upper_mark_eV": -1.5}, "Zn 3d": {"electrons_per_atom": 10.0, "centre_eV": -7.68, "lower_mark_eV": -7.8, "upper_mark_eV": -7.4}, "P 3p": {"electrons_per_atom": 4.2, "centre_eV": -3.2, "lower_mark_eV": -6.0, "upper_mark_eV": -1.0}}, "shares_within_0.3_eV_of_the_valence_band_top_percent": {"P 3p": 52, "Cu 3d": 26, "Ac 6d": 9, "Ac 5f": 8, "Zn 3d": 1, "the rest": 4}, "shares_within_0.3_eV_of_the_conduction_band_bottom_percent": {"Ac 6d": 63, "P 3p": 15, "Cu 3d": 7, "Ac 5f": 3, "Zn 3d": 1, "the rest": 11}, "shares_of_the_highest_filled_state_percent": {"P 3p": 57, "Cu 3d": 25, "Ac 5f": 11, "Ac 6d": 5, "Zn 3d": 1, "the rest": 2}, "shares_of_the_lowest_empty_state_percent": {"Ac 6d": 69, "P 3p": 10, "Cu 3d": 7, "Ac 5f": 3, "the rest": 10}}, "ground_state": {"method": "r²SCAN", "program": "our DFT code", "energy_above_hull_meV_per_atom": 15, "magnetic_order": "none"}, "notes_on_the_results": {"notes": ["Part of Ac 6d lies far down, among the s bands, which pull its lower mark down to −11.2 eV, and can pull its centre too, which comes out at −4.06 eV, so neither is given as a value.", "Energies are from the valence-band top, and states are counted down to −12 eV, or −17 for Ac 6d, Zn 3d and P 3p. A shell may have gaps between its marks, so its centre is a mean and needn't be a level. Weight in a distant band can pull a mark far out, and the centre too.", "The remaining notes are on the crystal's structure and ground state.", "In r²SCAN, a gap as narrow as this crystal's is often half the real one, or less."]}, "run_times": {"this_property": ["Our DFT code, r²SCAN single point with density of states (5 atoms, 320 k-points, 2,048-point k-mesh for the density of states): 99 s on 4 vCPUs (Intel Xeon)."]}}